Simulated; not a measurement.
{"formula": "CrRh9Pt2", "space_group": "P4/mmm", "property": "plasma frequency and Fermi velocity", "method": {"name": "r²SCAN", "program": "The DFT code and BoltzTraP2 26.3.1", "known_error": "In our tests on 28 metals, its plasma frequencies missed the measured ones by 13% in the median and were mostly too high, most of all in the magnets Fe and FeSn, at 1.7 and 2.6 times the measured."}, "notes": ["BoltzTraP2 interpolated the bands from 14700 irreducible k-points. The sums over the Fermi surface are at 300 K, without spin–orbit coupling. The plasma frequency is Drude's, unscreened. All electrons are taken to have one mean free path λ, which isn't calculated. Correlations that make electrons heavier are left out.", "These are the figures of the magnetic order that is given, and can change much with that order.", "The remaining notes are on the crystal's structure and ground state.", "r²SCAN puts the magnetic metals Cr, Fe and Co too low in energy beside many of their compounds, so one that has been made can seem unstable, most of all where that element is among its competing phases.", "r²SCAN can give a metal moments that are too large, or that the real one lacks, and can choose the wrong order."], "caution": "The crystal's structure or ground state is in some doubt; see the notes after the results.", "structure": {"cell": {"a": 3.813, "c": 11.484}, "sites": [["Cr", "1a", 0, 0, 0], ["Rh", "1c", 0.5, 0.5, 0], ["Rh", "2e", 0, 0.5, 0.5], ["Rh", "2h", 0.5, 0.5, 0.3303], ["Rh", "4i", 0, 0.5, 0.1619], ["Pt", "2g", 0, 0, 0.3343]], "relaxed_in": "r²SCAN", "starting_structure": "a calculated one from the Alexandria database"}, "values": {"plasma_frequency_eV": 6.68, "rms_fermi_velocity_1e5_m_per_s": 4.37, "resistivity_times_mean_free_path_1e-16_ohm_m2": 5.33, "lowest_plasma_frequency_eV": 5.99, "highest_plasma_frequency_eV": 7.0, "resistivity_times_mean_free_path_along_best_axis_1e-16_ohm_m2": 4.88, "resistivity_times_mean_free_path_along_worst_axis_1e-16_ohm_m2": 6.56, "spin_polarisation_of_current_percent": 37}, "ground_state": {"method": "r²SCAN", "program": "dft", "energy_above_hull_meV_per_atom": 34, "magnetic_order": "ferromagnetic", "kind_of_order_is_decided_in_this_method": false}, "notes_on_the_results": {"notes": ["The plasma frequency is 7.00 eV in the ab plane and 5.99 along c, with a root mean square of 6.68.", "The resistivity times λ is 4.88 × 10⁻¹⁶ Ω m² in the ab plane and 6.56 along c, with a harmonic mean of 5.33.", "The mean plasma frequency is 5.52 eV for the majority spin and 3.75 eV for the minority spin, which add in squares. In these sums the two spins have 0.64 and 0.60 states per eV and atom, with root-mean-square velocities of 5.02 and 3.54 × 10⁵ m/s. With one relaxation time, the current's spin polarisation is 37%, in favour of the majority spin.", "The remaining notes are on the crystal's structure and ground state.", "The magnetic order is undecided, since the lowest states are too close to rank with confidence."]}, "run_times": {"this_property": ["r²SCAN single point with band energies, 73 runs (12 atoms, 648 k-points, spin-polarised): from 21 s (bands at 56 k-points) to 59 s (bands at 320 k-points) on 16 vCPUs, summing to 46 min.", "BoltzTraP2, band interpolation and Boltzmann transport, 5 runs (12 atoms, 33 bands): from 9 s (56 irreducible k-points) to 51 s (1,944 irreducible k-points) on 4 vCPUs (AMD EPYC), summing to 99 s.", "BoltzTraP2, band interpolation and Boltzmann transport, 2 runs (12 atoms, 33 bands): 2.5 min (5,325 irreducible k-points) and 22 min (14,700 irreducible k-points) on 32 vCPUs (AMD EPYC).", "Together these used 25 vCPU-hours."]}}